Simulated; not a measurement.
{"formula": "GdBi", "space_group": "Fm-3m", "property": "magnetic moments under pressure", "method": {"name": "r²SCAN+rVV10, from cells of slightly less and more volume with the shape and atoms relaxed, at 0 K", "program": "dft", "known_error": "In our tests of r²SCAN on three strongly magnetic metals, the net moment's fall with pressure was within 12% of the measured one in two of them, but three times too small in YFe₂, and in 29 crystals whose d ln m/d ln V was 1 or more, another meta-GGA found no magnetic order in half, and typically differed by a factor of two in the rest."}, "notes": ["The values leave out spin–orbit coupling."], "caution": "The crystal's structure or ground state is in some doubt; see the notes after the results.", "values": {"log_moment_slope_with_log_volume": 0.03, "hydrostatic_bulk_modulus_GPa": 58.2}, "structure": {"cell": {"a": 6.345}, "sites": [["Gd", "4a", 0, 0, 0], ["Bi", "4b", 0.5, 0.5, 0.5]], "relaxed_in": "r²SCAN+rVV10", "starting_structure": "a calculated one from the Materials Project"}, "ground_state": {"method": "r²SCAN+rVV10", "program": "dft", "energy_above_hull_meV_per_atom": 0, "magnetic_order": "antiferromagnetic"}, "notes_on_the_results": {"notes": ["With 2% less and more volume (steps of 0.02 in ln V), and the shape and atoms relaxed, in the same magnetic order, the pressure changes by +1.21 and −1.12 GPa, which is a bulk modulus of 58.2 GPa.", "The integral of the spin density's size, which is 3.66 μB per atom, changes by −0.06% when squeezed and by +0.06% when stretched, so d ln m/d ln V is 0.03.", "The remaining notes are on the crystal's structure and ground state.", "Spin–orbit coupling takes the ground state's density of states at the Fermi level from 0.12 to 0.17 per eV per atom.", "r²SCAN+rVV10 can choose the wrong magnetic order in a metal."]}, "run_times": {"this_property": ["r²SCAN+rVV10 relaxation in a fixed cell, 5 runs (4 atoms, 1,728 k-points, spin-polarised, 1 step): 7 to 14 s each on 16 vCPUs (AMD EPYC), summing to 53 s."]}}